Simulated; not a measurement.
{"formula": "CuNiCoF6", "space_group": "C2/c", "property": "Bader charges", "method": {"name": "r²SCAN+U (U = 2.4 eV on Ni and 2.3 eV on Co), with Bader's analysis of the density", "program": "our DFT code", "known_error": "In our tests on over 100 crystals, our DFT code's and VASP's mean charges of an element differed by 0.01 e in the median, and by about 0.3 e at most, in perchlorates, where our DFT code's match a calculation with all the electrons."}, "notes": ["A Bader charge is not an oxidation state: in a salt it's usually smaller, and in an alloy it also counts how the atoms share the space.", "Our own script averages the atoms' charges, and gives any maximum of the density on a bond between two like atoms of a non-metal or metalloid to those atoms.", "The remaining notes are on the crystal's structure and ground state.", "r²SCAN+U can choose the wrong magnetic order, or give one to a crystal that really has none."], "caution": "The crystal's structure or ground state is in some doubt; see the notes after the results.", "values": {"mean_charges_e": {"Cu": 1.44, "Ni": 1.49, "Co": 1.55, "F": -0.75}, "mean_basin_volumes_Å3": {"Cu": 9.1, "Ni": 8.6, "Co": 9.1, "F": 12.4}}, "structure": {"cell": {"a": 5.045, "b": 9.047, "c": 8.859, "beta": 91.56}, "sites": [["Cu", "4a", 0, 0, 0], ["Ni", "4e", 0, 0.3472, 0.25], ["Co", "4e", 0, 0.6791, 0.25], ["F", "8f", 0.1678, 0.1489, 0.8754], ["F", "8f", 0.1734, 0.1866, 0.3664], ["F", "8f", 0.1772, 0.4923, 0.8718]], "relaxed_in": "r²SCAN+U (U = 2.4 eV on Ni and 2.3 eV on Co)", "starting_structure": "a calculated one from the Alexandria database"}, "ground_state": {"method": "r²SCAN+U", "program": "our DFT code", "energy_above_hull_meV_per_atom": 48, "magnetic_order": "ferrimagnetic", "kind_of_order_is_decided_in_this_method": false}, "notes_on_the_results": {"notes": ["The remaining notes are on the crystal's structure and ground state.", "The crystal's relaxation began in space group P-31c with 18 atoms in the primitive cell, and didn't keep that symmetry.", "The magnetic order is undecided, since the states that were compared may fill their orbitals differently.", "The crystal has moments on Cu, which has no U, and in our tests on such compounds the gap in r²SCAN+U was typically a third of HSE06's."]}, "run_times": {"this_property": ["Our DFT code, r²SCAN+U single point with Bader charges (36 atoms, 90 k-points, spin-polarised): 2.1 min on 16 vCPUs (AMD EPYC)."]}}